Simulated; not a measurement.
{"formula": "Pb2(SO4)F2", "space_group": "C2/c", "property": "point defect", "of": {"defect": "interstitial H"}, "method": {"name": "HSE06 supercell at one k-point, with the atoms held where r²SCAN left them after a search in PBEsol, and corrected for its size", "program": "VASP 6.6.1, with our DFT code for the band gap and the permittivities, and pydefect 0.10.1 for the correction", "known_error": "Hydrogen's levels were 0.09 eV from measured ones on average in eight semiconductors, though in wide gaps it came out deep where a shallow state is also seen."}, "notes": ["Charges from +1 to −1 were calculated, in a supercell of 54 atoms whose images lie 9.6 Å apart. There, at one mean-value k-point, away from Γ, VASP relaxed eleven defect structures with PBEsol, and then, with r²SCAN, the best at each charge that the defect held. A relaxation stops, often at its first step in the second functional, once it is predicted to gain under 4 meV more in the first or 8 meV in the second, and that gain is counted. One that runs out of steps may have up to 50 meV left. The size correction (after Kumagai and Oba) uses a static permittivity of 20 to 40 by axis.", "Only its likeliest places were calculated, so a lower one may have been missed. Only the nearest neighbours are listed, so longer bonds may be left out.", "In such a compound of Pb, HSE06's gap may be too wide as well as too narrow, and the levels' depths err with it.", "The remaining notes are on the crystal's structure and ground state.", "The gap in r²SCAN is typically 20 to 30% too narrow, by our tests.", "With spin–orbit coupling a gap in r²SCAN is usually too narrow, so it needn't be nearer the real one than the gap without."], "structure": {"cell": {"a": 14.317, "b": 4.434, "c": 8.643, "beta": 107.91}, "sites": [["Pb", "8f", 0.155, -0.0118, 0.0765], ["S", "4e", 0, 0.5463, 0.25], ["O", "8f", -0.0054, 0.2562, 0.6077], ["O", "8f", 0.0899, 0.3609, 0.2874], ["F", "8f", 0.2471, 0.4677, 0.1209]], "relaxed_in": "r²SCAN", "starting_structure": "a measured one from the Crystallography Open Database"}, "values": {"host_band_gap_eV": 5.05, "stable_charges": [1, -1], "transition_levels": [{"charges": "+1/-1", "above_valence_band_eV": 3.29, "below_conduction_band_eV": 1.76}]}, "ground_state": {"method": "r²SCAN", "program": "our DFT code", "energy_above_hull_meV_per_atom": 0, "magnetic_order": "none"}, "notes_on_the_results": {"notes": ["VASP then ran HSE06 on four of the defect's structures and on the perfect cell, with the atoms held. Those are the states that were stable in r²SCAN or might become so, and the hybrid hasn't tested any other charge. The valence-band top is the perfect cell's highest level, moved by r²SCAN's step from its k-point to the true top, and the gap of 5.1 eV is HSE06's by our DFT code. These values leave out spin–orbit coupling, which narrows the ground state's gap by 0.52 eV.", "As the Fermi level rises through the gap, the defect's charge goes from +1 to −1. (+1/−1) lies 3.29 eV above the valence-band top and 1.76 eV below the conduction-band bottom. It takes more than one electron at once (negative U), and there the charge 0 lies 1.19 eV higher.", "Counting from the valence-band top, the study from r²SCAN's energies, in the same gap, has (+1/−1) at 3.17 eV.", "At a charge of +1, it has 2 O at 1.14 to 1.29 Å. At a charge of −1, it has 2 Pb at 2.03 to 2.09 Å, 1 F at 2.23 Å and 1 O at 2.44 Å, and one F atom has moved 0.8 Å away from it."]}, "run_times": {"this_property": ["Our DFT code, r²SCAN single point (18 atoms, 36 k-points): 10 s on 4 vCPUs (AMD EPYC).", "Our DFT code, r²SCAN single point (18 atoms, 144 k-points): 8 s on 16 vCPUs (AMD EPYC).", "Our DFT code, HSE06 single point with band energies (18 atoms, 30 k-points, bands at 3 k-points): 94 s on 16 vCPUs (AMD EPYC).", "Our DFT code, r²SCAN single point with band energies (18 atoms, 80 k-points, bands at 4 k-points): 16 s on 4 vCPUs (AMD EPYC).", "Our DFT code, r²SCAN DFPT Γ-point phonons, permittivity and Born charges with their ground state (18 atoms, 36 k-points, further k-points of its own for the field's response): 27 s on 16 vCPUs (AMD EPYC).", "pydefect, finite-size charge corrections, 21 runs: 1 to 3 s each on 4 vCPUs (AMD EPYC), summing to 45 s.", "Its runs, timed or not, include those on the perfect crystal, and the semilocal search for the defect's structures."]}}